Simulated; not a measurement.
{"formula": "Pd2TiTe6", "space_group": "C2/m", "property": "plasma frequency and Fermi velocity", "method": {"name": "r²SCAN+rVV10", "program": "The DFT code and BoltzTraP2 26.3.1", "known_error": "In our tests on 28 metals, its plasma frequencies missed the measured ones by 13% in the median and were mostly too high, most of all in the magnets Fe and FeSn, at 1.7 and 2.6 times the measured."}, "notes": ["BoltzTraP2 interpolated the bands from 614 irreducible k-points. The sums over the Fermi surface are at 300 K, without spin–orbit coupling. The plasma frequency is Drude's, unscreened. All electrons are taken to have one mean free path λ, which isn't calculated. Correlations that make electrons heavier are left out."], "values": {"plasma_frequency_eV": 2.49, "rms_fermi_velocity_1e5_m_per_s": 3.29, "resistivity_times_mean_free_path_1e-16_ohm_m2": 28.6, "lowest_plasma_frequency_eV": 2.1, "highest_plasma_frequency_eV": 2.88, "resistivity_times_mean_free_path_along_best_axis_1e-16_ohm_m2": 24.1, "resistivity_times_mean_free_path_along_worst_axis_1e-16_ohm_m2": 37.1}, "structure": {"cell": {"a": 12.737, "b": 3.909, "c": 10.99, "beta": 116.56}, "sites": [["Pd", "4i", 0.336, 0, 0.6711], ["Ti", "2a", 0, 0, 0], ["Te", "4i", 0.0012, 0, 0.7491], ["Te", "4i", 0.3279, 0, 0.9147], ["Te", "4i", 0.3246, 0, 0.4227]], "relaxed_in": "r²SCAN+rVV10", "starting_structure": "a calculated one from the Alexandria database"}, "ground_state": {"method": "r²SCAN+rVV10", "program": "dft", "energy_above_hull_meV_per_atom": 82, "magnetic_order": "none"}, "notes_on_the_results": {"notes": ["The plasma frequency is 2.88 eV along b, 2.42 at 16° from [101] and 2.10 at 7° from [10−1], with a root mean square of 2.49. On their own k-mesh, these sums have 0.59 states per eV and atom at the Fermi level.", "The resistivity times λ is 24.1 × 10⁻¹⁶ Ω m² along b, 27.5 at 15° from [101] and 37.1 at 5° from [10−1], with a harmonic mean of 28.6."]}, "run_times": {"this_property": ["r²SCAN+rVV10 single point with band energies, 5 runs (9 atoms, 180 k-points): from 10 s (bands at 86 k-points) to 25 s (bands at 320 k-points) on 16 vCPUs (AMD EPYC), summing to 95 s.", "BoltzTraP2, band interpolation and Boltzmann transport, 3 runs (9 atoms, 6 bands): from 2 s (86 irreducible k-points) to 4 s (614 irreducible k-points) on 4 vCPUs (Intel Xeon), summing to 10 s.", "Together these used 26 vCPU-minutes."]}}